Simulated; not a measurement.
{"formula": "YCu2O4", "space_group": "I4_1/a", "property": "vacancy", "of": {"defect": "Cu vacancy", "charge": 0}, "method": {"name": "r²SCAN supercell, relaxed in a fixed cell", "program": "dft", "known_error": "In 25 pure metals the vacancy's energy was 0.3 eV from the measured one on average and up to 1.1 eV off, and five vacancies other than O's in compounds with a gap were 0.2 to 1.1 eV too low; no alloy or metallic compound was checked, and of magnetic compounds only two oxides, whose O vacancies were 0.3 and 0.9 eV too high."}, "notes": ["Only the neutral defect was calculated, though in a crystal with a gap a charged one may cost less.", "The remaining notes are on the crystal's structure and ground state.", "r²SCAN can choose the wrong magnetic order, or give one to a crystal that really has none."], "caution": "Some of these results are doubtful; see the notes after them.", "values": {"formation_energy_with_its_atom_put_in_its_element_eV": null, "element_as": null, "change_of_net_moment_muB": null}, "structure": {"origin_choice": 2, "cell": {"a": 5.637, "c": 9.561}, "sites": [["Y", "4a", 0, 0.25, 0.125], ["Cu", "8d", 0, 0, 0.5], ["O", "16f", 0.1465, 0.0405, 0.3232]], "relaxed_in": "r²SCAN", "starting_structure": "a calculated one from the Alexandria database"}, "ground_state": {"method": "r²SCAN", "program": "dft", "energy_above_hull_meV_per_atom": 0, "magnetic_order": "antiferromagnetic"}, "notes_on_the_results": {"notes": ["Those differ slightly, which adds to the error of any difference between the runs, and can by itself fail a check.", "Its energy isn't settled. It changes the moments of atoms over 5.0 Å away by up to 0.6 μB, so the supercell has left the crystal's magnetic state. In a supercell of 84 atoms that repeats every 10.1 Å, the calculation gave 3.16 eV for the vacancy on Cu, against fcc Cu (space group Fm-3m). The cell's net moment changed by 1.00 μB. A lone vacancy's energy in this crystal may be very different, so nothing here counts as a value. A learned potential (PET-OMat) gave DFT its first guess. Six further starting structures for DFT had a new bond between two of the vacancy's anions. Those gave no clearly lower form.", "The remaining notes are on the crystal's structure and ground state.", "In its magnetic order, a distortion strains the crystal by up to 1.8% and shifts atoms by up to 0.05 Å, which is averaged out in the structure that is given.", "Without a U, the gap in r²SCAN of a compound with moments on an open d shell can be several times too narrow."]}, "run_times": {"this_property": ["The learned potential PET-OMat, relaxations of a supercell with a vacancy (83 atoms, 2 defect positions): 56 s on 16 vCPUs (Intel Xeon).", "r²SCAN relaxation in a fixed cell, 11 runs (12 k-points, spin-polarised): from 73 s (83 atoms, 6 steps) to 5.0 min (83 atoms, 11 steps) on 16 vCPUs, summing to 34 min.", "r²SCAN single point, 14 runs (spin-polarised): from 16 s (14 atoms, 288 k-points) to 2.3 min (83 atoms, 48 k-points) on 16 vCPUs, summing to 19 min.", "r²SCAN single point (14 atoms, 72 k-points, spin-polarised): 43 s on 4 vCPUs (Intel Xeon).", "r²SCAN single point, 2 runs (83 atoms, 12 k-points, spin-polarised): 6.6 to 8.4 min each on 16 vCPUs (Intel Xeon).", "Together these used 18 vCPU-hours.", "Its runs, timed or not, include those on the perfect crystal, but not any shared ones behind its element's energy."]}}